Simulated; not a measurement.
{"formula": "SrAlNbO5", "space_group": "C2/c", "property": "surface energy and band edges", "of": {"face": "(1 0 -2)", "termination": "2 O, with SrAlNbO at 0.43 Å beneath it as cut"}, "method": {"name": "r²SCAN on a slab, with HSE06 for the band edges that are marked so", "program": "dft", "known_error": "In our tests on ten faces, ionisation energies were on average 0.4 eV off in HSE06 and 0.8 in r²SCAN, and up to 1.1 and 1.7 too low (MgO), and seven faces' affinities 0.3 and 0.4 eV off on average, and up to 0.9 and 1.2; the surface energy is untested."}, "notes": ["The band edges are the crystal's own, and leave out the face's states in the gap.", "The cut breaks 3.5 Al–O (1.77 Å), 3.5 Nb–O (1.95 Å) and 3.5 Sr–O (2.72 Å) bonds per nm², besides 6.9 Sr–O (3.49 Å) contacts, for the two new faces together.", "The slab is bare and stoichiometric. A learned potential (PET-OMat) chose its cut and starting positions, from which r²SCAN relaxed it, with its middle held. A reconstruction may have been missed.", "The remaining notes are on the crystal's structure and ground state.", "In a wide-gap oxide of Ti, V, Nb, Ta, Mo or W, the gap in r²SCAN is typically 0 to 15% below the measured edge of absorption, by our tests."], "caution": "Some of these results are doubtful; see the notes after them.", "structure": {"cell": {"a": 6.871, "b": 9.131, "c": 7.438, "beta": 114.37}, "sites": [["Sr", "4e", 0, 0.3313, 0.25], ["Al", "4e", 0, 0.6863, 0.25], ["Nb", "4a", 0, 0, 0], ["O", "4e", 0, 0.0639, 0.25], ["O", "8f", 0.0941, 0.2031, 0.6068], ["O", "8f", 0.1978, 0.4355, 0.9063]], "relaxed_in": "r²SCAN", "starting_structure": "a calculated one from the Alexandria database", "slab": {"atoms": 144, "thickness_A": 16.6, "surface_cell": {"a": 9.13, "b": 12.64, "gamma": 90.0}}}, "values": {"surface_energy_J_per_m2": 1.16, "ionisation_energy_eV": 6.96, "electron_affinity_eV": 3.26, "ionisation_energy_hse06_eV": 7.73, "electron_affinity_hse06_eV": 3.0, "gap_at_face_eV": 3.32, "filled_surface_states_above_valence_top_eV": 0.38, "tensile_surface_stress_averaged_over_directions_N_per_m": -0.7, "outer_atoms_move_out_from_slab_middle_A": {"O": {"least": -0.1, "greatest": 0.57}}}, "ground_state": {"method": "r²SCAN", "program": "dft", "energy_above_hull_meV_per_atom": 21, "magnetic_order": "none"}, "notes_on_the_results": {"notes": ["Relaxing moves O atoms by up to 1.1 Å, so the values are of a face that has rearranged, and may no longer end as it was cut.", "The surface energy isn't converged with thickness: a thinner slab gives 1.03 J/m².", "The surface stress isn't converged with thickness: a thinner slab gives 0.3 N/m."]}, "run_times": {"this_property": ["The learned potential PET-OMat, first guess at the structure, which DFT may not use (16 atoms): 10 s on 4 vCPUs (AMD EPYC).", "The learned potential PET-OMat, screening and relaxations of candidate slabs, 3 runs (at most 128 atoms): from 2.2 min (1 face) to 23 min (14 faces) on 16 vCPUs (AMD EPYC), summing to 28 min.", "r²SCAN relaxation in a fixed cell, 6 runs (cell with vacuum): from 27 s (32 atoms, 9 k-points, 6 steps) to 2.2 min (144 atoms, 4 k-points, 8 steps) on 16 vCPUs (Intel Xeon), summing to 7.8 min.", "r²SCAN single point, 9 runs (cell with vacuum): from 24 s (96 atoms, 2 k-points) to 93 s (144 atoms, 6 k-points) on 16 vCPUs (Intel Xeon), summing to 6.8 min.", "r²SCAN single point, 4 runs: from 19 s (16 atoms, 60 k-points) to 59 s (16 atoms, 84 k-points) on 4 vCPUs (Intel Xeon), summing to 2.4 min.", "r²SCAN single point with band energies, 3 runs (cell with vacuum): from 98 s (48 atoms, 12 k-points, bands at 29 k-points) to 3.4 min (144 atoms, 6 k-points, bands at 12 k-points) on 16 vCPUs (Intel Xeon), summing to 7.2 min.", "r²SCAN single point with band energies, 2 runs (16 atoms, bands at 1 k-point): 17 s (24 k-points) and 19 s (45 k-points) on 4 vCPUs (Intel Xeon).", "HSE06 single point with band energies (16 atoms, 24 k-points, bands at 2 k-points): 11 s on 16 vCPUs (Intel Xeon).", "HSE06 single point, 3 runs (cell with vacuum): from 67 s (32 atoms, 6 k-points) to 2.6 min (96 atoms, 2 k-points) on 16 vCPUs (Intel Xeon), summing to 5.8 min.", "Together these used 15 vCPU-hours.", "These runs were for 3 cuts of its faces together."]}}